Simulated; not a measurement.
{"formula": "C9H8INO2S", "space_group": "P-1", "property": "effective masses", "method": {"name": "r²SCAN+rVV10 without spin–orbit coupling or phonons, as the bare bands' conductivity masses, averaged over each edge's carriers at 300 K", "program": "The DFT code and BoltzTraP2 26.3.1"}, "notes": ["A carrier's mass is the harmonic mean over directions.", "The distance to the next band is the least at one k-point, among the states within 0.1 eV of the edge.", "A density-of-states mass gives the effective density of states at 300 K, and can lie under the conductivity mass where a band isn't parabolic.", "Spin–orbit coupling on its heavy atoms can change the masses markedly.", "Values are capped at 50 mₑ. A heavier mass is only rough, and the interpolation's noise can make it far too light.", "Coordinates of k are in the reciprocal axes of the conventional cell.", "The remaining notes are on the crystal's structure and ground state.", "In a crystal of molecules, the gap in r²SCAN+rVV10 was typically 35 to 45% narrower than by G₀W₀ in our tests."], "structure": {"cell": {"a": 4.176, "b": 9.198, "c": 13.615, "alpha": 87.54, "beta": 82.3, "gamma": 86.71}, "sites": [["C", "2i", 0.0891, 0.1809, 0.068], ["C", "2i", 0.0492, 0.6923, 0.9889], ["C", "2i", 0.149, 0.281, 0.5676], ["C", "2i", 0.3018, 0.2442, 0.6523], ["C", "2i", 0.301, 0.65, 0.134], ["C", "2i", 0.3464, 0.1012, 0.6876], ["C", "2i", 0.4034, 0.5089, 0.6875], ["C", "2i", 0.4195, 0.3492, 0.711], ["C", "2i", 0.4512, 0.7186, 0.2097], ["H", "2i", 0.1352, 0.3815, 0.9794], ["H", "2i", 0.0984, 0.892, 0.9008], ["H", "2i", 0.1992, 0.2226, 0.1288], ["H", "2i", 0.2747, 0.1182, 0.0209], ["H", "2i", 0.2549, 0.5661, 0.7477], ["H", "2i", 0.2373, 0.6288, 0.9431], ["H", "2i", 0.3008, 0.5331, 0.6188], ["H", "2i", 0.3565, 0.4476, 0.3197], ["O", "2i", 0.1948, 0.7498, 0.0694], ["O", "2i", 0.2759, 0.5194, 0.1298], ["N", "2i", 0.0179, 0.3104, 0.4991], ["S", "2i", 0.4738, 0.9057, 0.2077], ["I", "2i", 0.2208, 0.9154, 0.6259]], "relaxed_in": "r²SCAN+rVV10", "starting_structure": "a measured one from the Crystallography Open Database"}, "values": {"electron_mass_mₑ": 4.6, "electron_masses_by_direction_mₑ": {"at 3° from a": 1.7, "at 6° from the normal to the ab plane": 17, "at 4° from the normal to the ac plane": "over 50"}, "electron_density_of_states_mass_mₑ": 5.0, "effective_density_of_conduction_states_at_300_K_per_cm3": 2.8e+20, "conduction_bottom_at": "Γ", "distance_to_the_next_conduction_band_eV": 0.02, "hole_mass_mₑ": 15, "hole_masses_by_direction_mₑ": {"at 23° from [111]": 9.4, "at 31° from the normal to the bc plane": 14, "at 7° from [11−1]": 41}, "hole_density_of_states_mass_mₑ": 8.0, "effective_density_of_valence_states_at_300_K_per_cm3": 5.7e+20, "valence_top_at": "zone-boundary point k = (0.5, 0, 0.5)", "distance_to_the_next_valence_band_eV": 0.11}, "ground_state": {"method": "r²SCAN+rVV10", "program": "dft", "energy_above_hull_meV_per_atom": 296, "magnetic_order": "none"}, "notes_on_the_results": {"notes": ["Electrons, whose edge lies at Γ: 1.73 mₑ at 3° from a, 17.2 at 6° from the normal to the ab plane and 52 at 4° from the normal to the ac plane, with a harmonic mean of 4.57. Their density-of-states mass, with all bands and valleys, is 4.97 mₑ. At the edge's own wavevector, the next band lies 0.15 eV higher. Among the states within 0.1 eV of the edge, that vertical distance falls to about 0.02 eV.", "The remaining notes are on the crystal's structure and ground state.", "Its volume ends 7% smaller than in the measured structure from which it began. The calculation leaves out thermal and zero-point expansion."], "on_the_method": {"known_error": "We have no test on crystals of molecules or on bands as narrow as its electrons' and holes', whose masses depend strongly on the functional, and whose real carriers often hop as small polarons."}}, "run_times": {"this_property": ["r²SCAN+rVV10 single point with band energies, 4 runs (44 atoms, 20 k-points): from 17 s (bands at 61 k-points) to 58 s (bands at 320 k-points) on 16 vCPUs (Intel Xeon), summing to 2.3 min.", "BoltzTraP2, band interpolation and Boltzmann transport (44 atoms, 4 bands, 287 irreducible k-points): 2 s on 4 vCPUs (AMD EPYC).", "Together these used 37 vCPU-minutes."]}}